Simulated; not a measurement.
{"formula": "Cu3VSeS3", "space_group": "R3m", "property": "Pockels effect", "method": {"name": "r²SCAN perturbation theory for χ⁽²⁾, the Raman tensors, the Born charges and the vibrations at Γ, in a clamped cell at 0 K and at low optical frequency", "program": "The DFT code, with our own scripts for combining those by Veithen, Gonze and Ghosez's formula", "known_error": "In our tests on three crystals whose gaps in r²SCAN are under 1.5 eV, CdSe's r was 0.9 times the measured one, GaAs's 1.4 times, and CuCl's had the wrong sign."}, "notes": ["r is in Voigt's notation, with x along a and z along c. Symmetry gives the entries that aren't listed, and all change sign in the inverted crystal.", "Each largest value is over all polarisations of the light and directions of the field. The field's sense, which isn't given, is the one that makes r positive, and its parts' signs follow that.", "A field E changes the refractive index n by −n³rE/2.", "Copper's filled 3d levels lie too high in r²SCAN, which often makes the gap far too narrow, so the electrons' response may be several times too large.", "The remaining notes are on the crystal's structure and ground state.", "r²SCAN puts Cu's and Ag's filled d levels too high, so such a compound's gap is typically 0.6 to 1.1 eV too narrow, and can close."], "values": {"largest_r_pm_per_V": 0.51, "largest_n3r_pm_per_V": 9.66, "largest_n3r_over_the_permittivity_along_the_field_pm_per_V": 1.3, "of_the_largest_r": {"light_polarised": "at θ = 61° from z and φ = −30° from x", "field": "at θ = 40° from z and φ = −30° from x", "electrons_part_pm_per_V": 0.65, "ions_part_pm_per_V": -0.14, "clamped_permittivity_along_the_field": 7.44, "vibrations_that_give_most": [{"frequency_cm-1": 421, "part_pm_per_V": -0.24, "kinetic_energy": "59% on S and 38% on V"}, {"frequency_cm-1": 204, "part_pm_per_V": -0.19, "kinetic_energy": "37% on S, 31% on V and 29% on Cu"}, {"frequency_cm-1": 175, "part_pm_per_V": 0.09, "kinetic_energy": "51% on Se, 33% on Cu and 11% on V"}]}, "r_pm_per_V": {"r13": 0.44, "r51": 0.28, "r33": 0.26, "r22": 0.12}, "electrons_parts_pm_per_V": {"r13": 0.46, "r51": 0.46, "r33": 0.04, "r22": 0.25}, "ions_parts_pm_per_V": {"r13": -0.02, "r51": -0.18, "r33": 0.22, "r22": -0.13}, "refractive_indices_for_light_polarised": {"across c": 2.655, "along c": 2.67}}, "structure": {"cell": {"a": 7.747, "c": 9.223}, "sites": [["Cu", "9b", 0.1639, 0.8361, 0], ["V", "3a", 0, 0, 0.169], ["Se", "3a", 0, 0, 0.4227], ["S", "9b", 0.1788, 0.8212, 0.7544]], "relaxed_in": "r²SCAN", "starting_structure": "a guess, made by putting other elements into another crystal's structure, and relaxing or resizing it with learned potentials"}, "ground_state": {"method": "r²SCAN", "program": "dft", "energy_above_hull_meV_per_atom": 0, "magnetic_order": "none"}, "notes_on_the_results": {"notes": ["The electrons' response keeps r²SCAN's own gap, which is about 1.3 eV on its k-mesh, though a mesh can miss the band edges. The cell is clamped, as above its acoustic resonances, so the part that a piezoelectric strain adds is left out.", "The product n³r is largest for about the same light and field as r.", "The ratio of n³r to the clamped permittivity along the field is largest for about the same light and field as r."]}, "run_times": {"this_property": ["r²SCAN DFPT Raman tensors and χ⁽²⁾ with their ground state (8 atoms, 5×5×5 k-mesh, 6×6×6 k-mesh for the density and further k-points of its own for the field's response): 56 s on 16 vCPUs (AMD EPYC).", "r²SCAN DFPT Γ-point phonons, permittivity and Born charges with their ground state (8 atoms, 128 k-points, further k-points of its own for the field's response): 34 s on 16 vCPUs (AMD EPYC).", "Together these used 24 vCPU-minutes."]}}